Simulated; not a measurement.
{"formula": "Sr3Mg2Au3Sn", "space_group": "Amm2", "property": "relaxed structure and formation energy", "method": {"name": "r²SCAN", "program": "dft", "known_error": "On alloys and other crystals with few anions or none in our tests, it missed measured formation enthalpies by 0.05 eV per atom and volumes by 1.5% on average. Its competing phases and elements may have used any of our builds. Put on one zero, their energies agreed within 0.13 meV per atom in nine of ten, but about one magnetic run in fifty ended in another state."}, "notes": ["A learned potential took the relaxation's first steps, and DFT finished it. No distortion of lower symmetry was looked for, except any that an order of spins or orbitals brings, so the crystal may be unstable against one.", "The values with spin–orbit coupling rest on a further run, with no atom moved. All the others leave it out.", "The hull is built from a list of measured and predicted phases of these elements, in the same method. Most of those were relaxed by a learned potential and then loosely by DFT, which in a few left the potential's cell as it was.", "In our tests the cohesive energies of 22 transition metals missed by 0.4 eV per atom on average, and a compound carries its elements' errors in proportion.", "The states at the Fermi level are averaged over about 0.1 eV.", "A label such as Sr1 counts that element's sites, in the structure's order.", "The formation energy is relative to fcc Sr (ferromagnetic in r²SCAN, unlike the real metal; the moments lower that metal by about 8 meV per Sr atom), hcp Mg, fcc Au and grey Sn.", "Our list of phases has no other structure of this formula, so none was compared.", "r²SCAN puts grey tin, the reference for Sn, about 0.1 eV per atom too far below white tin, the metal (against the real difference in Mehl et al., arXiv:2010.07168). So a metal's formation energy can be about 0.1 eV too high for each Sn atom, as our fit to measured intermetallics also finds, with a wide scatter. That changes its energy above the hull only where elemental Sn is a competing phase."], "structure": {"cell": {"a": 4.386, "b": 13.622, "c": 7.953}, "sites": [["Sr", "2a", 0, 0, 0], ["Sr", "4d", 0, 0.1993, 0.3587], ["Mg", "4e", 0.5, 0.1181, 0.6881], ["Au", "2a", 0, 0, 0.5945], ["Au", "4e", 0.5, 0.1762, 0.0579], ["Sn", "2b", 0.5, 0, 0.3448]], "relaxed_in": "r²SCAN", "before_relaxation": {"source": "a calculated one, made by putting other elements into a structure from the Materials Project or the Crystallography Open Database and relaxing it with the learned potential PET-OMat", "space_group": "Amm2", "cell": {"a": 4.391, "b": 13.779, "c": 8.058}, "sites": [["Sr", "2a", 0, 0, 0], ["Sr", "4d", 0, 0.1967, 0.3536], ["Mg", "4e", 0.5, 0.1183, 0.6901], ["Au", "2a", 0, 0, 0.5974], ["Au", "4e", 0.5, 0.1776, 0.0495], ["Sn", "2b", 0.5, 0, 0.3439]]}}, "values": {"formation_energy_eV_per_atom": -0.679, "energy_above_hull_meV_per_atom": 49, "cohesive_energy_eV_per_atom": 3.16, "band_gap_eV": 0.0, "states_at_fermi_level_per_eV_per_atom": 0.56, "unenhanced_sommerfeld_coefficient_mJ_per_K2_per_mol_of_atoms": 1.31, "density_g_per_cm3": 7.14, "volume_Å3_per_atom": 26.4, "magnetic_order": "none", "formation_energy_with_spin_orbit_eV_per_atom": -0.685, "band_gap_with_spin_orbit_eV": 0.0, "states_at_fermi_level_with_spin_orbit_per_eV_per_atom": 0.58, "dimensions_of_bonding": 3, "is_polar": true, "nearest_neighbours_Å": {"Mg–Au": 2.82, "Au–Sn": 2.96, "Sr–Au": 3.19}, "neighbours": {"Sr1": "5 Au (1 at 3.23 and 4 at 3.28 Å), 2 Sn at 3.51 Å, 4 Mg at 3.68 Å and 2 Sr at 3.94 Å", "Sr2": "5 Au (2 at 3.19, 2 at 3.26 and 1 at 3.30 Å), 2 Sn at 3.49 Å, 4 Mg (2 at 3.58 and 2 at 3.59 Å) and 1 Sr at 3.94 Å", "Mg": "4 Au (2 at 2.82, 1 at 2.99 and 1 at 3.05 Å), 1 Sn at 3.17 Å, 1 Mg at 3.22 Å and 6 Sr (2 at 3.58, 2 at 3.59 and 2 at 3.68 Å)", "Au1": "4 Mg at 2.82 Å, 2 Sn at 2.96 Å and 3 Sr (1 at 3.23 and 2 at 3.30 Å)", "Au2": "2 Mg at 2.99 and 3.05 Å, 6 Sr (2 at 3.19, 2 at 3.26 and 2 at 3.28 Å) and 1 Sn at 3.31 Å", "Sn": "4 Au (2 at 2.96 and 2 at 3.31 Å), 2 Mg at 3.17 Å and 6 Sr (4 at 3.49 and 2 at 3.51 Å)"}, "lowest_mixture_of_other_formulas": [{"formula": "SrMg2Au2", "space_group": "I4/mmm", "share_of_atoms": 0.37, "formation_energy_eV_per_atom": -0.664, "structure_is_from": "OQMD"}, {"formula": "SrAu", "space_group": "P2_1/m", "share_of_atoms": 0.296, "formation_energy_eV_per_atom": -0.822, "structure_is_from": "the Materials Project"}, {"formula": "SrMgSn", "space_group": "Pnma", "share_of_atoms": 0.222, "formation_energy_eV_per_atom": -0.667, "structure_is_from": "the Materials Project"}, {"formula": "SrAuSn", "space_group": "Pnma", "share_of_atoms": 0.111, "formation_energy_eV_per_atom": -0.815, "structure_is_from": "the Materials Project"}], "energy_above_that_mixture_meV_per_atom": 49}, "notes_on_the_results": {"notes": ["No lower state came from starting with parallel spins. The first, coarse run had moments, which died in the relaxation."]}, "run_times": {"relaxation_and_ground_state": ["The learned potential PET-MAD, first guess at the structure, which DFT may not use (9 atoms): 13 s on 4 vCPUs (AMD EPYC).", "r²SCAN single point, 5 runs (9 atoms): from 15 s (144 k-points, light settings) to 36 s (384 k-points) on 4 vCPUs (AMD EPYC), summing to 2.2 min.", "r²SCAN relaxation, 2 runs (9 atoms, 150 k-points, spin-polarised, 6 steps): 29 to 33 s each on 16 vCPUs (AMD EPYC).", "r²SCAN single point with band energies (9 atoms, 180 k-points, bands at 168 k-points): 25 s on 16 vCPUs (AMD EPYC).", "r²SCAN single point with density of states (9 atoms, 105 k-points, 840-point k-mesh for the density of states): 15 s on 16 vCPUs (AMD EPYC).", "r²SCAN+SOC single point with density of states (9 atoms, 105 k-points, 840-point k-mesh for the density of states): 46 s on 16 vCPUs (AMD EPYC).", "Together these used 49 vCPU-minutes."]}}